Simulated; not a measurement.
{"formula": "BaScPt", "space_group": "P4/nmm", "property": "optical response and colour of a metal", "method": {"name": "r²SCAN+rVV10", "program": "dft", "known_error": "In our tests on 21 metals, its reflectance near 633 nm missed the measured one by 4 percentage points in the median, but by 19 to 28 in copper, TiN and AuAl₂, and in an earlier test by 38 in VN."}, "notes": ["The spectrum is that of independent particles, without local fields or spin–orbit coupling. The free electrons' damping isn't calculated, but taken as 0.1 eV. The transitions between bands are smeared by 0.1 eV, and their lifetimes, which would smooth peaks and dips, are left out.", "A reflectance is a flat surface's at normal incidence, and the colour is that of its mirror reflection in daylight. They and ε are means over polarisations. The film is free-standing and has that mean ε, and the sunlight is AM1.5G. The sphere is far smaller than the wavelength, and a value for a range is a mean over photon energy.", "The lowest plasmon is taken as the first energy at which ε₁ rises through zero with an ε₂ under 2, or under 5 if that zero is sharp. The strongest peak of energy loss can lie far higher. Over 8 eV ε₁ often grazes zero, so the plasmon can be many eV wide, and another zero could have counted. Its energy hasn't been tested against measurement."], "values": {"unscreened_plasma_energy_of_free_electrons_eV": 2.51, "least_unscreened_plasma_energy_over_polarisations_eV": 1.69, "polarisation_of_plasmon_and_onset": "across c", "lowest_plasmon_eV": 9.93, "interband_onset_eV": null, "reflectance_percent": {"450 nm": 38, "550 nm": 52, "633 nm": 54, "650 nm": 56}, "permittivity_at_633_nm": {"ε1": -4.6, "ε2": 13}, "interband_ε2": {"0.5 eV": 36, "0.75 eV": 21, "1 eV": 22, "1.25 eV": 27, "1.5 eV": 25, "2 eV": 12, "3 eV": 4.3, "5 eV": 7.4}, "plasmonic_quality_−ε1/ε2_at_633_nm": 0.36, "colour_CIELAB": {"L*": 78, "a*": -5, "b*": 15, "C*": 16}, "sunlight_absorbed_by_an_opaque_piece_percent": 48, "daylight_through_a_10_nm_film_percent": 40, "width_of_hyperbolic_range_eV": 0.0, "absorption_of_a_small_sphere_in_water_um2_per_um3": {"400 to 700 nm": 32, "700 to 1350 nm": 6.1}, "mean_interband_ε2_from_800_to_2500_nm": 25}, "structure": {"origin_choice": 2, "cell": {"a": 4.468, "c": 9.211}, "sites": [["Ba", "2c", 0.25, 0.25, 0.3297], ["Sc", "2a", 0.75, 0.25, 0], ["Pt", "2c", 0.25, 0.25, 0.8351]], "relaxed_in": "r²SCAN+rVV10", "starting_structure": "a calculated one from the Alexandria database"}, "ground_state": {"method": "r²SCAN+rVV10", "program": "dft", "energy_above_hull_meV_per_atom": 56, "magnetic_order": "none"}, "notes_on_the_results": {"notes": ["The free electrons' plasma energy is 2.51 eV (2.8 across c and 1.7 along c). The plasmon is given for light polarised across c, where the crystal conducts best. That polarisation's ε₁ first rises through zero at 0.91 eV, but with an ε₂ of 22 that is too damped to count as a plasmon. The lowest zero that is sharp, or has little loss, is the plasmon at 9.93 eV.", "Up to 8 eV, the mean ε₂ of the transitions between bands has local peaks of 29 at 1.4 eV and 8.9 at 4.5 eV. For light polarised across c, the ε₂ of the transitions between bands is already over 1 at 0.3 eV, the lowest energy that is looked at, so no onset is given. A clear window, in which it stays under 1 just above the plasmon, is looked for only where the plasmon lies under 5 eV.", "At 633 nm, by axis, ε is −3.0 + 12i across c and −7.8 + 15i along c. Depending on the polarisation, it reflects 51% across c and 61% along c, a contrast of 10 points.", "Between 0.5 and 5 eV, a small sphere of it in water absorbs with its most prominent peak at 2.73 eV, where its cross-section for each volume is 50 μm² per μm³ and ε is −3.1 + 4.0i for the polarisation that absorbs most. By 5 eV that cross-section has risen further, to 64. The sphere's plasmon needs ε₁ near −3.5 and a small ε₂.", "From 0.3 eV, the lowest energy that is looked at, to 0.91 eV, ε₁ is negative for one polarisation and positive for another, and that is the widest of several such stretches. But to count as hyperbolic it has to be larger in size than ε₂ in both, and no such range is 0.05 eV wide. Within that stretch it comes nearest at 0.40 eV, where ε is −27 + 61i across c and 14 + 30i along c."]}, "run_times": {"this_property": ["r²SCAN+rVV10 single point with independent-particle optics (6 atoms, 384 k-points, 192-point k-mesh for the optics, 120 bands, k·p interpolation between the k-points): 41 s on 4 vCPUs (AMD EPYC)."]}}